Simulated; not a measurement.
{"formula": "ErCoC2", "space_group": "Amm2", "property": "vacancy", "of": {"defect": "Co vacancy", "charge": 0}, "method": {"name": "r²SCAN supercell, relaxed in a fixed cell", "program": "our DFT code", "known_error": "In 25 pure metals the vacancy's energy was 0.3 eV from the measured one on average and up to 1.1 eV off; no alloy or metallic compound was checked, and of magnetic compounds only two oxides, whose O vacancies were 0.3 and 0.9 eV too high."}, "notes": ["It is in a supercell of 72 atoms that repeats every 9.8 Å.", "The 4f electrons of Er are held in the core, so their moments are left out, and their number can't change beside a vacancy.", "In the compound the chemical potential of Co is at most its element's, and wherever it is lower, the vacancy costs less by as much.", "The remaining notes are on the crystal's structure and ground state.", "Er is calculated as trivalent, with its 4f electrons held in the core, so their moment and levels are left out. Its PAW file is pslibrary's, regenerated with an added f projector that was set by agreement with VASP."], "values": {"formation_energy_with_its_atom_put_in_its_element_eV": 1.4, "the_same_with_no_atom_moved_eV": 1.8, "element_as": "ferromagnetic fcc Co (space group Fm-3m, lower in r²SCAN than its usual form)", "change_of_net_moment_without_4f_moments_muB": 0.0}, "structure": {"cell": {"a": 3.499, "b": 4.456, "c": 5.933}, "sites": [["Er", "2a", 0, 0, 0], ["Co", "2b", 0.5, 0, 0.3842], ["C", "4e", 0.5, 0.1544, 0.693]], "relaxed_in": "r²SCAN", "starting_structure": "a calculated one from the Materials Project"}, "ground_state": {"method": "r²SCAN", "program": "our DFT code", "energy_above_hull_meV_per_atom": 0, "magnetic_order_without_4f_moments": "none"}, "notes_on_the_results": {"notes": ["Relaxing moves the nearest atoms: 4 C by 0.09 Å outwards on average.", "A learned potential (PET-OMat) gave DFT its first guess, and found no other low minimum by pushing the atoms around this vacancy."]}, "run_times": {"this_property": ["The learned potential PET-OMat, relaxations of a supercell with a vacancy (71 atoms, 1 defect position): 55 s on 16 vCPUs (AMD EPYC).", "Our DFT code, r²SCAN relaxation in a fixed cell, 2 runs (3×3×3 k-mesh): 1.9 min (71 atoms, 6 steps) and 2.0 min (72 atoms, 4 steps) on 16 vCPUs (Intel Xeon).", "Our DFT code, r²SCAN single point, 5 runs: from 20 s (4 atoms, 3,240 k-points) to 7.4 min (71 atoms, 180 k-points) on 16 vCPUs (Intel Xeon), summing to 16 min.", "Our DFT code, r²SCAN single point (4 atoms, 486 k-points): 13 s on 4 vCPUs (Intel Xeon).", "Together these used 5.5 vCPU-hours.", "Its runs, timed or not, include those on the perfect crystal, but not any shared ones behind its element's energy."]}}